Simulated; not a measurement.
{"material": "amorphous Ge₀.₉Al₀.₁O₁.₉₅ on 4H-SiC", "family": "amorphous insulators on GaN and silicon carbide", "design": {"channel": "4H-SiC", "host": "Ge", "guest": "Al", "share": 0.1, "nitrogen": 0}, "what": "one cell of amorphous Ge₀.₉Al₀.₁O₁.₉₅", "formula": "Al4Ge35O76", "method": "Quenched from the melt with the learned potential PET-MAD, which also gave the vibrations, and relaxed with its cell in r²SCAN (our DFT code). The gap with vibrations is from one snapshot, so its difference from the gap at rest is noisy. A gap is at Γ. It passes over one filled level for every 20 anions, and up to as many empty ones that are spread over fewer than ten atoms. The optical permittivity is from r²SCAN in VASP.", "check_against_measurements": {"summary": "Barriers for holes were compared with 18 photoemission values from three groups, mostly of simple oxides on GaN. A change of insulator within one group's values was 0.63 eV off, against 1.03 eV for predicting no change, but among the metal oxides alone it was hardly better than predicting no change. Barriers for electrons failed the same check (1.6 eV off, no better than no change), and oxynitrides, the interface's own dipole and the other properties are unchecked.", "properties": {"barrier for holes": {"bar": "missed, with an error in a change of 0.63 eV, where 0.5 was allowed and predicting no change gives 1.03", "least_change_taken_as_resolved": "0.65 eV"}}, "failed": {"barrier for electrons": "an error in a change of 1.63 eV, against a bar of 0.50 and 1.60 for predicting no change"}}, "caveats": ["The hybrid's gaps of these glasses can miss those of real films by about 2 eV either way. Silica's is 9.9 eV against a measured 8.9 (Afanas'ev and Stesmans, 2000), and MgO's barriers on GaN are 2.3 eV for holes and 0.1 for electrons, against a measured 1.2 and 2.8 (Supardan and colleagues, 2019)."], "caution": "Some of these results are doubtful; see the notes after them.", "quench_ps": 14.4, "partly_crystallised": false, "density_g_cm3": 3.397, "optical_permittivity_zz": 2.498, "gap_ev": {"r2scan": 3.665, "hse06": 4.854, "dielectric_dependent_pbe0": 7.215, "dielectric_dependent_pbe0_with_vibrations": 6.978}, "cations": {"Al": {"anions_around": 4.0, "median_bond_angstrom": 1.733}, "Ge": {"anions_around": 4.029, "median_bond_angstrom": 1.749}}, "largest_force_left_ev_angstrom": 0.034, "structure_from_learned_potential": {"lattice_angstrom": [[12.32, 0.0, 0.0], [0.0, 12.32, 0.0], [0.0, 0.0, 12.32]], "sites_fractional": [["O", 0.4636, 0.4013, 0.8073], ["Ge", 0.7959, 0.8525, 0.0421], ["Ge", 0.1327, 0.473, 0.8114], ["O", 0.2102, 0.8947, 0.3958], ["O", 0.1424, 0.1681, 0.9854], ["O", 0.8965, 0.9123, 0.9651], ["O", 0.3807, 0.9541, 0.2369], ["Ge", 0.8069, 0.4407, 0.1606], ["O", 0.2591, 0.661, 0.518], ["O", 0.1867, 0.0727, 0.2605], ["O", 0.8284, 0.6487, 0.8615], ["O", 0.4328, 0.0711, 0.6496], ["O", 0.6628, 0.623, 0.0339], ["O", 0.8659, 0.7502, 0.5431], ["O", 0.4131, 0.9219, 0.8189], ["Ge", 0.4101, 0.9755, 0.5447], ["O", 0.2054, 0.7558, 0.735], ["O", 0.7604, 0.918, 0.1601], ["O", 0.8433, 0.489, 0.689], ["O", 0.9241, 0.1498, 0.5853], ["Ge", 0.3788, 0.8666, 0.9455], ["Ge", 0.9066, 0.6598, 0.2143], ["Ge", 0.327, 0.4469, 0.234], ["O", 0.5395, 0.2967, 0.5319], ["Ge", 0.8706, 0.2669, 0.5251], ["O", 0.6667, 0.0987, 0.5406], ["Ge", 0.3755, 0.0543, 0.7777], ["Ge", 0.5401, 0.4353, 0.5298], ["Ge", 0.1756, 0.3066, 0.9875], ["O", 0.5577, 0.6409, 0.8351], ["O", 0.8212, 0.5541, 0.2517], ["O", 0.6977, 0.8172, 0.9446], ["O", 0.7536, 0.3014, 0.6155], ["O", 0.0508, 0.7387, 0.9057], ["O", 0.5395, 0.2815, 0.9846], ["Al", 0.8047, 0.6135, 0.9943], ["O", 0.4518, 0.4018, 0.1734], ["O", 0.9528, 0.8737, 0.7378], ["O", 0.1048, 0.9518, 0.9126], ["Ge", 0.4307, 0.0315, 0.1288], ["O", 0.9508, 0.1232, 0.2264], ["Ge", 0.5732, 0.5184, 0.1194], ["O", 0.0093, 0.9946, 0.398], ["O", 0.2722, 0.7762, 0.9555], ["Al", 0.626, 0.2144, 0.6065], ["O", 0.7663, 0.9163, 0.4398], ["O", 0.9637, 0.3747, 0.5372], ["O", 0.5476, 0.6125, 0.222], ["Ge", 0.1458, 0.339, 0.3512], ["Ge", 0.583, 0.6201, 0.3619], ["Ge", 0.511, 0.2682, 0.8422], ["Al", 0.8415, 0.2089, 0.2606], ["O", 0.9961, 0.6519, 0.6939], ["O", 0.8744, 0.3292, 0.1974], ["O", 0.3547, 0.5297, 0.3409], ["Ge", 0.286, 0.9983, 0.3308], ["O", 0.212, 0.5722, 0.8747], ["Ge", 0.1066, 0.9391, 0.4829], ["Ge", 0.5928, 0.7208, 0.9492], ["O", 0.0886, 0.813, 0.5554], ["O", 0.9986, 0.4917, 0.8537], ["O", 0.2396, 0.5239, 0.1523], ["O", 0.4161, 0.1645, 0.8571], ["O", 0.0313, 0.6159, 0.1605], ["O", 0.6045, 0.0094, 0.3203], ["Ge", 0.1293, 0.0846, 0.8712], ["Ge", 0.9124, 0.5738, 0.7783], ["O", 0.4134, 0.4935, 0.5547], ["O", 0.8507, 0.7215, 0.088], ["O", 0.1836, 0.4019, 0.4717], ["O", 0.567, 0.008, 0.1002], ["O", 0.1735, 0.3444, 0.8512], ["Ge", 0.6444, 0.9902, 0.4554], ["O", 0.1329, 0.2498, 0.6377], ["Ge", 0.9693, 0.7758, 0.635], ["O", 0.6957, 0.7027, 0.3814], ["Ge", 0.1, 0.3751, 0.582], ["O", 0.6663, 0.4183, 0.1497], ["O", 0.0841, 0.3903, 0.0579], ["Ge", 0.805, 0.7828, 0.4179], ["O", 0.9056, 0.7591, 0.3155], ["O", 0.0634, 0.4328, 0.2833], ["O", 0.3076, 0.3297, 0.0301], ["O", 0.3533, 0.9855, 0.0191], ["O", 0.8559, 0.4947, 0.0405], ["Ge", 0.1863, 0.7116, 0.8643], ["O", 0.7298, 0.1515, 0.196], ["O", 0.0213, 0.1175, 0.7847], ["Ge", 0.5504, 0.499, 0.8646], ["O", 0.2631, 0.3246, 0.2715], ["Ge", 0.433, 0.2879, 0.0783], ["O", 0.4142, 0.1703, 0.1545], ["O", 0.6817, 0.4385, 0.8428], ["O", 0.4777, 0.6818, 0.4345], ["O", 0.3195, 0.8803, 0.5894], ["O", 0.6178, 0.4873, 0.639], ["Ge", 0.6711, 0.0272, 0.1964], ["Ge", 0.3677, 0.5944, 0.466], ["Ge", 0.7227, 0.4201, 0.7039], ["Ge", 0.0555, 0.1005, 0.3108], ["O", 0.4974, 0.5057, 0.9993], ["Al", 0.2348, 0.7703, 0.6007], ["O", 0.5347, 0.9169, 0.5102], ["O", 0.4843, 0.79, 0.004], ["O", 0.6091, 0.233, 0.7485], ["O", 0.2363, 0.0731, 0.7799], ["O", 0.3565, 0.0575, 0.4388], ["O", 0.8212, 0.2386, 0.3998], ["Ge", 0.101, 0.4902, 0.1591], ["Ge", 0.9974, 0.8674, 0.8755], ["O", 0.6005, 0.487, 0.4096], ["O", 0.1378, 0.4779, 0.6704], ["Ge", 0.0505, 0.1356, 0.6466], ["O", 0.1259, 0.0287, 0.59], ["O", 0.0817, 0.219, 0.3899]]}, "structure_after_r2scan": {"lattice_angstrom": [[12.504, 0.116, 0.275], [0.116, 12.266, -0.4], [0.275, -0.4, 12.344]], "sites_fractional": [["O", 0.4672, 0.3949, 0.8111], ["Ge", 0.7896, 0.844, 0.0494], ["Ge", 0.1371, 0.4796, 0.8076], ["O", 0.2109, 0.8868, 0.3858], ["O", 0.1494, 0.1814, 0.9781], ["O", 0.8824, 0.9107, 0.9731], ["O", 0.3868, 0.9529, 0.2314], ["Ge", 0.8081, 0.4313, 0.1528], ["O", 0.2552, 0.6548, 0.5219], ["O", 0.1905, 0.0654, 0.2608], ["O", 0.8299, 0.6484, 0.8677], ["O", 0.425, 0.0656, 0.6479], ["O", 0.6615, 0.6195, 0.0377], ["O", 0.8603, 0.7771, 0.5495], ["O", 0.4229, 0.9187, 0.8163], ["Ge", 0.4029, 0.9711, 0.5385], ["O", 0.1924, 0.7711, 0.7334], ["O", 0.7496, 0.9092, 0.1718], ["O", 0.8426, 0.5007, 0.6821], ["O", 0.9296, 0.1536, 0.5883], ["Ge", 0.3815, 0.8685, 0.9412], ["Ge", 0.9021, 0.6559, 0.212], ["Ge", 0.327, 0.4458, 0.2397], ["O", 0.5465, 0.2966, 0.5416], ["Ge", 0.878, 0.2661, 0.5257], ["O", 0.6702, 0.0951, 0.5407], ["Ge", 0.3736, 0.0467, 0.7778], ["Ge", 0.5428, 0.4352, 0.5377], ["Ge", 0.1883, 0.317, 0.9779], ["O", 0.5591, 0.632, 0.8423], ["O", 0.8188, 0.5505, 0.2448], ["O", 0.6913, 0.8125, 0.9559], ["O", 0.7569, 0.3029, 0.6177], ["O", 0.0468, 0.7493, 0.9061], ["O", 0.5385, 0.2698, 0.9798], ["Al", 0.803, 0.6034, 0.9946], ["O", 0.4517, 0.4, 0.1735], ["O", 0.9499, 0.8827, 0.7445], ["O", 0.0812, 0.971, 0.9238], ["Ge", 0.4354, 0.0338, 0.129], ["O", 0.9584, 0.1145, 0.222], ["Ge", 0.578, 0.5144, 0.1231], ["O", 0.0122, 0.9945, 0.3962], ["O", 0.2668, 0.7924, 0.9485], ["Al", 0.632, 0.2149, 0.6093], ["O", 0.7539, 0.9136, 0.42], ["O", 0.967, 0.3744, 0.5429], ["O", 0.5572, 0.6088, 0.2342], ["Ge", 0.1391, 0.3402, 0.3419], ["Ge", 0.5865, 0.6127, 0.3742], ["Ge", 0.5059, 0.2589, 0.8402], ["Al", 0.8489, 0.2046, 0.2577], ["O", 0.9908, 0.6587, 0.6844], ["O", 0.8749, 0.3226, 0.1925], ["O", 0.3694, 0.5106, 0.3546], ["Ge", 0.2863, 0.9917, 0.3277], ["O", 0.2101, 0.5854, 0.8671], ["Ge", 0.1058, 0.9357, 0.4756], ["Ge", 0.5909, 0.7157, 0.9573], ["O", 0.0853, 0.8146, 0.5509], ["O", 0.0003, 0.4972, 0.842], ["O", 0.2421, 0.5344, 0.1755], ["O", 0.4003, 0.1683, 0.8527], ["O", 0.0312, 0.6185, 0.1621], ["O", 0.5961, 0.0278, 0.3236], ["Ge", 0.1267, 0.0887, 0.8689], ["Ge", 0.916, 0.5802, 0.7728], ["O", 0.4163, 0.4957, 0.5671], ["O", 0.8475, 0.7143, 0.0899], ["O", 0.179, 0.4046, 0.4624], ["O", 0.572, 0.0131, 0.1016], ["O", 0.1874, 0.3553, 0.8446], ["Ge", 0.6365, 0.9915, 0.4503], ["O", 0.1387, 0.2515, 0.6265], ["Ge", 0.9661, 0.7847, 0.635], ["O", 0.6987, 0.6877, 0.4082], ["Ge", 0.1029, 0.376, 0.5774], ["O", 0.6691, 0.4115, 0.1436], ["O", 0.0974, 0.4075, 0.0507], ["Ge", 0.7994, 0.7811, 0.4237], ["O", 0.9004, 0.7542, 0.3196], ["O", 0.0583, 0.4344, 0.2801], ["O", 0.3151, 0.335, 0.0261], ["O", 0.361, 0.9921, 0.0183], ["O", 0.854, 0.4835, 0.0327], ["Ge", 0.1819, 0.7249, 0.8602], ["O", 0.739, 0.1465, 0.1973], ["O", 0.0299, 0.1333, 0.7828], ["Ge", 0.5525, 0.4917, 0.8693], ["O", 0.2564, 0.3246, 0.2583], ["Ge", 0.4327, 0.2848, 0.0766], ["O", 0.4129, 0.1743, 0.1558], ["O", 0.6849, 0.4351, 0.84], ["O", 0.477, 0.677, 0.447], ["O", 0.3165, 0.8751, 0.5807], ["O", 0.6197, 0.4929, 0.6438], ["Ge", 0.6689, 0.0302, 0.2006], ["Ge", 0.3704, 0.589, 0.4771], ["Ge", 0.727, 0.4305, 0.7004], ["Ge", 0.0574, 0.0955, 0.3077], ["O", 0.502, 0.5012, 0.0068], ["Al", 0.2271, 0.7738, 0.5988], ["O", 0.5292, 0.9152, 0.4978], ["O", 0.4761, 0.7879, 0.0039], ["O", 0.6053, 0.2132, 0.7488], ["O", 0.2351, 0.0449, 0.7838], ["O", 0.3484, 0.0523, 0.4399], ["O", 0.8326, 0.2359, 0.4003], ["Ge", 0.1072, 0.4974, 0.1651], ["Ge", 0.9887, 0.8759, 0.8809], ["O", 0.6027, 0.4796, 0.4158], ["O", 0.1436, 0.4802, 0.6667], ["Ge", 0.0549, 0.1418, 0.6436], ["O", 0.1273, 0.0284, 0.5842], ["O", 0.0765, 0.2228, 0.3821]]}, "notes_on_the_results": {"known_limit": "Against 12 measured cases on GaN and SiC, ten of this method's conduction edges were within about 0.8 eV, as often high as low. MgO's was about 3 eV too low, and that of an oxide of Al and Ti 1.5 eV too high. So a change in the barrier for electrons between insulators was no better than predicting none. "}, "run_times": ["r²SCAN and HSE06 on the channel's crystal in our DFT code (8 atoms): 8 s on 16 vCPUs (Intel Xeon).", "melt, quench and vibrations of the glass with PET-MAD, 6 runs (115 atoms): 907 to 3,920 s each on 4 vCPUs (AMD EPYC, Intel Xeon).", "r²SCAN relaxation of the glass in our DFT code, 6 runs (115 atoms): 128 to 476 s each on 16 vCPUs (AMD EPYC, Intel Xeon).", "levels of the glass in our DFT code, once with HSE06 and twice with dielectric-dependent PBE0, 6 runs (115 atoms): 392 to 1,211 s each on 16 vCPUs (AMD EPYC).", "melt and quench of the insulator on the channel with PET-MAD, 10 runs (289 atoms): 684 to 1,157 s each on 16 vCPUs (AMD EPYC, Intel Xeon).", "r²SCAN relaxation of the stack in our DFT code, 10 runs (385 atoms): 258 to 454 s each on 16 vCPUs (AMD EPYC, Intel Xeon)."]}